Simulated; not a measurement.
{"formula": "CsCeIn2Cl6", "space_group": "R3", "property": "magnetic ground state among collinear orders", "method": {"name": "r²SCAN+U (U = 1 eV on Ce)", "program": "dft", "known_error": "On oxides and halides of Ce and uranium we have tested it on only two measured magnets, which are too few to give its error."}, "notes": ["The moments are spins alone, and a site's is that within a sphere whose radius is about 0.4 of its atom's shortest bond.", "The electrons with a U may settle in several states, and this is the lowest that a search found in this cell. The moment on Ce is the spin alone, without the orbital moment, which opposes the spin and is usually larger.", "In our tests on UO₂, CeO₂ and CeF₃, the gap in r²SCAN+U was about 1 to 3 eV too narrow (against the measured gaps in Chen and Kaltsoyannis, J. Phys. Chem. C 126, 11426, 2022; Lukens et al., Chemical Science, 2023; and Itoh et al., Journal of Luminescence, 2009)."], "caution": "Some of these results are doubtful; see the notes after them.", "structure": {"cell": {"a": 8.114, "c": 19.482}, "sites": [["Cs", "3a", 0, 0, 0], ["Ce", "3a", 0, 0, 0.4753], ["In", "3a", 0, 0, 0.2652], ["In", "3a", 0, 0, 0.7783], ["Cl", "9b", 0.0146, 0.6152, 0.2107], ["Cl", "9b", 0.0369, 0.2728, 0.3783]], "relaxed_in": "r²SCAN+U (U = 1 eV on Ce)", "starting_structure": "a calculated one from the Alexandria database"}, "values": {"magnetic_order": "ferromagnetic", "kind_of_order_is_decided_in_this_method": false, "net_moment_μB_per_formula_unit": 1.0, "magnetisation_T": 0.031, "site_moments_μB": {"Ce": 0.99}, "list_of_orders": [{"order": "parallel spins", "energy_meV_per_magnetic_atom": 0}, {"order": "spins opposed in 2/3 of the Ce–Ce pairs at 8.01 Å", "energy_meV_per_magnetic_atom": 0.1}, {"order": "spins opposed in all of the Ce–Ce pairs at 8.01 Å", "energy_meV_per_magnetic_atom": 0.2}, {"order": "spins opposed in 1/3 of the Ce–Ce pairs at 8.01 Å", "energy_meV_per_magnetic_atom": 0.2}]}, "ground_state": {"method": "r²SCAN+U", "program": "dft", "energy_above_hull_meV_per_atom": 59}, "notes_on_the_results": {"notes": ["By their coarse meshes of k-points, the list's energies can be several meV off.", "The magnetic order is undecided, since the lowest states are too close to rank with confidence. One of them has opposed spins and no net moment, and the values are for another. The spins lie 8.0 Å or more apart and hardly couple, so they would be paramagnetic at all but the lowest temperatures.", "This is the lowest state found from five collinear starts. The list's distances and energies, per Ce, are from rougher runs with fewer k-points, on the structure relaxed from parallel spins. With the full k-points, and relaxed only where that promised a gain, the best other state lies within 0.1 meV per Ce of it. The list leaves out the state without moments, which lies at +981."]}}